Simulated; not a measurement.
{"formula": "PbC12N4H10Cl2", "space_group": "P-1", "property": "Seebeck coefficient against doping and temperature", "of": {"carriers": "electrons"}, "method": {"name": "Boltzmann equation at a constant relaxation time, on r²SCAN's bands with spin–orbit coupling and without rVV10", "program": "The DFT code and BoltzTraP2 26.3.1", "known_error": "In our only tests with gaps over 1 eV in r²SCAN, on three oxides and TiCoSb, whose gaps reach 2.2 eV, it fell short of all 14 measured coefficients, typically by a third. Our checks add no k-points between the lines that a note describes, so a value can occasionally be off by several times what they show, above all where many bands cross near an edge, as in a supercell."}, "notes": ["Each mass is that of one parabolic band with as many electrons and the same conductivity or Seebeck coefficient.", "The values without an axis are for grains of all orientations side by side. In so low a symmetry the axes are the conductivity's principal ones, which are found anew at each doping and temperature.", "While one sign of carrier conducts, the coefficient depends on how the relaxation time changes with energy, and not on its length. The second set of values has scattering in proportion to the density of states, which in doped crystals missed measurements by more, nearly always falling short, and sometimes had the wrong sign.", "The highest power factor is sought among the dopings of 10¹⁷ to 10²¹ per cm³ that give the coefficient the carriers' own sign, and leave the Fermi level within 0.5 eV of the gap.", "Doping only moves the Fermi level in the static crystal's bands, which is crude at 10²¹ per cm³. Phonon drag and polarons are left out, and whether the crystal can be so doped or so heated isn't calculated.", "The remaining notes are on the crystal's structure and ground state.", "Without spin–orbit coupling, the gap in r²SCAN+rVV10 of a halide of Tl or Pb is typically about 10% too narrow."], "structure": {"cell": {"a": 4.014, "b": 8.847, "c": 10.913, "alpha": 110.56, "beta": 94.69, "gamma": 90.06}, "sites": [["Pb", "1a", 0, 0, 0], ["C", "2i", 0.0352, 0.4098, 0.803], ["C", "2i", 0.0889, 0.3062, 0.8722], ["C", "2i", 0.1731, 0.6421, 0.3138], ["C", "2i", 0.243, 0.5303, 0.383], ["C", "2i", 0.2426, 0.8948, 0.2823], ["C", "2i", 0.312, 0.7992, 0.3574], ["N", "2i", 0.0476, 0.8429, 0.1688], ["N", "2i", 0.4836, 0.5612, 0.4743], ["H", "2i", 0.0927, 0.4183, 0.3524], ["H", "2i", 0.1519, 0.5298, 0.8387], ["H", "2i", 0.2478, 0.3424, 0.964], ["H", "2i", 0.3485, 0.0167, 0.3112], ["H", "2i", 0.475, 0.8431, 0.4476], ["Cl", "2i", 0.4677, 0.7859, 0.8453]], "relaxed_in": "r²SCAN+rVV10", "starting_structure": "a measured one from the Crystallography Open Database"}, "values": {"net_doping_per_cm3": [1e+18, 1e+19, 1e+20, 1e+21], "seebeck_coefficient_microvolt_per_K": {"300 K": [-638, -440, -245, -65], "600 K": [-697, -499, -300, -100], "900 K": [-718, -520, -321, -114]}, "seebeck_coefficient_with_scattering_by_density_of_states_microvolt_per_K": {"300 K": [-593, -394, -199, -27], "600 K": [-666, -467, -269, -79], "900 K": [-701, -502, -304, -105]}, "seebeck_coefficient_by_axis_microvolt_per_K": {"best conducting": {"300 K": [-637, -439, -243, -60], "600 K": [-693, -494, -296, -93], "900 K": [-714, -516, -316, -109]}, "second": {"300 K": [-631, -432, -236, -61], "600 K": [-693, -495, -297, -99], "900 K": [-717, -518, -319, -113]}, "third": {"300 K": [-690, -492, -295, -110], "600 K": [-740, -541, -342, -139], "900 K": [-750, -551, -352, -143]}}, "conductivity_over_relaxation_time_1e18_per_ohm_m_s": {"300 K": [0.01, 0.1, 0.99, 6.6], "600 K": [0.0063, 0.063, 0.61, 4.5], "900 K": [0.0044, 0.044, 0.43, 3.3]}, "conductivity_over_relaxation_time_by_axis_1e18_per_ohm_m_s": {"best conducting": {"300 K": [0.022, 0.22, 2.1, 14], "600 K": [0.013, 0.13, 1.2, 9.0], "900 K": [0.0087, 0.087, 0.85, 6.5]}, "second": {"300 K": [0.0076, 0.076, 0.72, 4.4], "600 K": [0.0044, 0.044, 0.43, 3.1], "900 K": [0.003, 0.03, 0.29, 2.3]}, "third": {"300 K": [0.0018, 0.018, 0.18, 1.8], "600 K": [0.0016, 0.016, 0.16, 1.5], "900 K": [0.0013, 0.013, 0.13, 1.2]}}, "undoped_seebeck_coefficient_microvolt_per_K": {"900 K": -95}, "undoped_seebeck_coefficient_with_scattering_by_density_of_states_microvolt_per_K": {"900 K": null}, "undoped_seebeck_coefficient_by_axis_microvolt_per_K": {"best conducting": {"900 K": -622}, "second": {"900 K": 444}, "third": {"900 K": 275}}, "undoped_conductivity_over_relaxation_time_1e18_per_ohm_m_s": {"900 K": 3e-05}, "undoped_conductivity_over_relaxation_time_by_axis_1e18_per_ohm_m_s": {"best conducting": {"900 K": 4.2e-05}, "second": {"900 K": 2.5e-05}, "third": {"900 K": 2.3e-05}}, "undoped_carriers_of_each_sign_per_cm3": {"900 K": 3700000000000000.0}, "fermi_level_above_the_conduction_band_bottom_eV": {"300 K": [-0.14, -0.08, -0.01, 0.08], "600 K": [-0.33, -0.21, -0.09, 0.05], "900 K": [-0.54, -0.36, -0.18, 0.02]}, "conductivity_mass_in_electron_masses": {"300 K": [2.7, 2.7, 2.8, 4.2], "600 K": [4.5, 4.5, 4.6, 6.2], "900 K": [6.5, 6.5, 6.6, 8.5]}, "seebeck_mass_in_electron_masses": {"300 K": [3.1, 3.1, 3.0, 2.2], "600 K": [2.4, 2.4, 2.4, 1.8], "900 K": [1.9, 1.9, 1.9, 1.4]}, "highest_power_factor_over_relaxation_time_1e10_W_per_m_K2_s": {"300 K": 6.7, "600 K": 7.2, "900 K": 6.2}, "doping_at_that_power_factor_per_cm3": {"300 K": 2e+20, "600 K": 3e+20, "900 K": 4e+20}, "seebeck_coefficient_at_that_power_factor_microvolt_per_K": {"300 K": -179, "600 K": -197, "900 K": -199}, "gap_of_these_bands_eV": 1.99}, "ground_state": {"method": "r²SCAN+rVV10", "program": "dft", "energy_above_hull_meV_per_atom": 258, "magnetic_order": "none"}, "notes_on_the_results": {"notes": ["The bands have a gap of 1.99 eV, against a gap of 2.01 eV without spin–orbit coupling.", "Within 0.3 eV of their bottom, the conduction bands have minima at the zone-boundary point k = (0, 0.5, −0.5) (one valley). Here k is in the reciprocal axes of the conventional cell. Valleys with a barrier of under 15 meV between them count as one. Where two bands cross, the interpolation can make the crossing look like a valley.", "The sums count the calculated bands' states within 1.2 eV of the band edges, with BoltzTraP2's limit on the Fermi function's argument (fd._FD_XMAX) set to 60. For the second set, our script finds the mean squared velocity at each energy in bins of 0.005 meV, on up to eight randomly shifted k-meshes.", "BoltzTraP2 interpolated the bands from 650 k-points that symmetry leaves distinct, and misses further points near the edges by about 1 meV. The crystal's lattice planes lie up to 10.2 Å apart, so each k-point near a band edge was put on a line of 12 across the zone, at right angles to those planes. As a check, the sums were repeated with lines of half as many, and with a Fourier series that is smoother from one line to the next, each time with other random shifts. That changes the given tables of Seebeck coefficients and conductivities by 3% or less, with a coefficient's size taken as at least 86 μV/K and at most 500. Any that it changes by over 5%, or doesn't give, is null, as is an axis's coefficient wherever its conductivity is. So is any mass or power factor that rests on one, or itself changes by over 10%, or whose best doping isn't settled.", "The undoped values hang on the gap, and the coefficient above all on the assumption that electrons and holes have the same relaxation time. At 900 K they hold only for a perfect crystal, since a real one's defects can outnumber so few carriers. At 300 and 600 K so few carriers cross the gap that they aren't given."]}, "run_times": {"this_property": ["r²SCAN single point, 2 runs (29 atoms): 6 s (30 k-points) and 17 s (120 k-points) on 16 vCPUs (AMD EPYC).", "r²SCAN single point with band energies, 3 runs (29 atoms, 30 k-points): from 7 s (bands at 15 k-points) to 19 s (bands at 108 k-points) on 16 vCPUs (AMD EPYC), summing to 35 s.", "r²SCAN+SOC single point with band energies, 2 runs (29 atoms, 30 k-points): 29 s (bands at 61 k-points) and 68 s (bands at 192 k-points) on 16 vCPUs (AMD EPYC).", "r²SCAN+SOC single point with band energies, 2 runs (29 atoms, 30 k-points): 2.8 min (bands at 220 k-points) and 2.8 min (bands at 219 k-points) on 16 vCPUs (Intel Xeon).", "BoltzTraP2, band interpolation and Boltzmann transport, 3 runs (29 atoms, 5 bands): from 9 s (326 irreducible k-points) to 14 s (650 irreducible k-points) on 4 vCPUs (AMD EPYC), summing to 36 s.", "BoltzTraP2, band interpolation and search for valleys (29 atoms, 5 bands, 217 irreducible k-points): 2 s on 4 vCPUs (Intel Xeon).", "Together these used 2.2 vCPU-hours."]}}